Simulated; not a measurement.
{"formula": "YScPdAu", "space_group": "Amm2", "property": "Mössbauer parameters", "of": {"nucleus": "197Au"}, "method": {"name": "r²SCAN", "program": "dft", "known_error": "Those of linear gold(I) were 11 to 38% too small, and those of square-planar gold(III) up to 1.9 mm/s off, most of all where the measured one is near zero."}, "notes": ["Spin–orbit coupling is left out, which can move the gradients at and beside Au. In our tests it moved some heavy elements' by next to nothing, and Bi's in Bi₂Se₃ by over half.", "The line was fitted to shifts from −1.47 to +2.45 mm/s, so one outside that range may be further off."], "structure": {"cell": {"a": 4.605, "b": 3.599, "c": 10.261}, "sites": [["Y", "2a", 0, 0, 0], ["Sc", "2b", 0.5, 0, 0.2787], ["Pd", "2a", 0, 0, 0.7296], ["Au", "2b", 0.5, 0, 0.5591]], "relaxed_in": "r²SCAN", "starting_structure": "a calculated one from the Alexandria database"}, "values": {"sites": {"Au": {"isomer_shift_mm_per_s": null, "quadrupole_splitting_mm_per_s": 2.29, "Vzz_1e21_V_per_m2": 20.8, "asymmetry": 0.48, "Vzz_axis": "along b"}}}, "ground_state": {"method": "r²SCAN", "program": "dft", "energy_above_hull_meV_per_atom": 52, "magnetic_order": "none"}, "notes_on_the_results": {"notes": ["The parameters are for atoms at rest. Velocities are for the γ ray of 77.3 keV. The splitting has the sign of eQVzz, for the ground level's tabulated quadrupole moment Q of +547 mb (Stone, IAEA, INDC(NDS)-0833, 2021).", "At Au the isomer shift comes out as +7.00 mm/s.", "By Löwdin's projections in the DFT code, Au's d orbitals hold 9.57 electrons, and dxy + dx²−y² − (dxz + dyz)/2 − dz² is −0.02, with z along the axis of Vzz. These counts move charge from anions to cations, so they compare only between sites with like neighbours, and to about 0.03 electron. A positive imbalance makes Vzz more positive, but uneven p orbitals, which aren't counted, often outweigh it.", "The isomer shift is against a source in Pt, from the density at the nucleus by a straight line that is fitted to the measured shifts of 12 sites. It misses those by nearly a fifth of their range, so the shift isn't given as a value."]}, "run_times": {"this_property": ["r²SCAN single point with electric field gradients (4 atoms, 11,616 k-points): 92 s on 16 vCPUs (Intel Xeon).", "r²SCAN single point with electric field gradients on a coarser k-mesh as a check (4 atoms, 4,680 k-points): 1.7 min on 4 vCPUs (Intel Xeon).", "r²SCAN single point (4 atoms, 2,700 k-points): 58 s on 4 vCPUs (AMD EPYC).", "Together these used 35 vCPU-minutes."]}}